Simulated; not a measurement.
{"formula": "CsSi3O6(OH)", "space_group": "P2_12_12_1", "property": "effective masses", "method": {"name": "r²SCAN without spin–orbit coupling or phonons, as the bare bands' conductivity masses, averaged over each edge's carriers at 300 K", "program": "The DFT code and BoltzTraP2 26.3.1", "known_error": "We have no test on bands as narrow as its holes', whose masses depend strongly on the functional, and whose real carriers often hop as small polarons, while in our tests the electrons' masses of 12 semiconductors were 8% off HSE06's."}, "notes": ["A carrier's mass is the harmonic mean over directions.", "The distance to the next band is the least at one k-point, among the states within 0.1 eV of the edge.", "Values are capped at 50 mₑ. A heavier mass is only rough, and the interpolation's noise can make it far too light.", "Coordinates of k are in the reciprocal axes of the conventional cell.", "The remaining notes are on the crystal's structure and ground state.", "The gap in r²SCAN is typically 20 to 30% too narrow, by our tests."], "values": {"electron_mass_mₑ": 0.49, "electron_masses_by_direction_mₑ": {"along c": 0.48, "along b": 0.5, "along a": 0.5}, "electron_density_of_states_mass_mₑ": 0.49, "effective_density_of_conduction_states_at_300_K_per_cm3": 8.6e+18, "conduction_bottom_at": "Γ", "distance_to_the_next_conduction_band_eV": 0.68, "hole_mass_mₑ": 23, "hole_masses_by_direction_mₑ": {"along c": 11, "along a": 35, "along b": "over 50"}, "hole_density_of_states_mass_mₑ": 25, "effective_density_of_valence_states_at_300_K_per_cm3": 3.1e+21, "valence_top_at": "zone-boundary point k = (0.5, 0, 0.5)", "distance_to_the_next_valence_band_eV": 0.0}, "structure": {"cell": {"a": 4.92, "b": 10.367, "c": 14.135}, "sites": [["Cs", "4a", 0.0335, 0.0838, 0.2477], ["H", "4a", 0.0287, 0.6978, 0.7886], ["Si", "4a", 0.0197, 0.9165, 0.5089], ["Si", "4a", 0.0248, 0.6482, 0.6079], ["Si", "4a", 0.1099, 0.2045, 0.556], ["O", "4a", 0.0235, 0.2629, 0.6565], ["O", "4a", 0.0554, 0.8038, 0.5869], ["O", "4a", 0.0828, 0.7497, 0.0311], ["O", "4a", 0.101, 0.6156, 0.7129], ["O", "4a", 0.1065, 0.0476, 0.562], ["O", "4a", 0.2088, 0.5739, 0.5274], ["O", "4a", 0.2092, 0.8901, 0.4173]], "relaxed_in": "r²SCAN", "starting_structure": "a measured one from the Crystallography Open Database"}, "ground_state": {"method": "r²SCAN", "program": "dft", "energy_above_hull_meV_per_atom": 0, "magnetic_order": "none"}, "notes_on_the_results": {"notes": ["Holes, whose edge lies at the zone-boundary point k = (0.5, 0, 0.5): 10.8 mₑ along c, 35.2 along a and 110 along b, with a harmonic mean of 23.1. Their density-of-states mass, with all bands and valleys, is 24.9 mₑ. Two bands meet at the edge."]}, "run_times": {"this_property": ["r²SCAN single point with band energies, 6 runs (48 atoms, 16 k-points): from 29 s (bands at 22 k-points) to 3.5 min (bands at 320 k-points) on 16 vCPUs (AMD EPYC), summing to 11 min.", "r²SCAN single point with band energies (48 atoms, 16 k-points, bands at 1 k-point): 43 s on 4 vCPUs (AMD EPYC).", "BoltzTraP2, band interpolation and Boltzmann transport (48 atoms, 10 bands, 292 irreducible k-points): 6 s on 4 vCPUs (Intel Xeon).", "Together these used 3.1 vCPU-hours."]}}